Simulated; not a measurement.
{"formula": "FeCrO3", "space_group": "R-3", "property": "electric field gradients and quadrupole couplings", "method": {"name": "r²SCAN+U (U = 2.5 eV on Fe and 1 eV on Cr)", "program": "dft", "known_error": "In our tests on 74 crystals, none a known magnet or with a U, 83 quadrupole couplings lay typically 10% from the measured ones, but small ones can be far off, and in four salts with nearly degenerate d orbitals Fe's Mössbauer splittings were mostly 1.6 to 3 times too large."}, "notes": ["The gradients are for atoms at rest. Vzz is the tensor's principal value of largest size. A coupling is the size of eQVzz/h, for the isotope's tabulated quadrupole moment Q (Stone, IAEA, INDC(NDS)-0833, 2021).", "The gradients are those of the magnetic state, whose order, uneven filling of the orbitals or slight distortion can give a site a gradient or an asymmetry that the structure's symmetry forbids. Where it makes a site's atoms differ, the largest is given. An NQR line leaves out the hyperfine field of that order, which would split it.", "The remaining notes are on the crystal's structure and ground state.", "In our tests on oxides, the gap in r²SCAN with a U missed measured ones by 0.5 eV on average, and was about as often too wide as too narrow.", "r²SCAN+U can choose the wrong magnetic order, or give one to a crystal that really has none."], "values": {"sites": {"Fe": {"Vzz_1e21_V_per_m2": 2.36, "asymmetry": 0.0}, "Cr": {"Vzz_1e21_V_per_m2": 0.72, "asymmetry": 0.0, "isotope": "53Cr", "quadrupole_coupling_size_MHz": 2.6, "highest_NQR_line_MHz": 1.3}, "O": {"Vzz_1e21_V_per_m2": -3.71, "asymmetry": 0.41, "Vzz_axis": "at 73° to its shortest bond (to Fe)", "isotope": "17O", "quadrupole_coupling_size_MHz": 2.3, "highest_NQR_line_MHz": 0.668}}}, "structure": {"cell": {"a": 5.028, "c": 13.619}, "sites": [["Fe", "6c", 0, 0, 0.1409], ["Cr", "6c", 0, 0, 0.3459], ["O", "18f", 0.0064, 0.3077, 0.2519]], "relaxed_in": "r²SCAN+U (U = 2.5 eV on Fe and 1 eV on Cr)", "starting_structure": "a calculated one from the Materials Project"}, "ground_state": {"method": "r²SCAN+U", "program": "dft", "energy_above_hull_meV_per_atom": 5, "magnetic_order": "ferrimagnetic"}, "notes_on_the_results": {"notes": ["By Löwdin's projections, O's p orbital along the axis of Vzz holds 1.77 electrons, and the two across it 1.68 each on average. These counts move charge from anions to cations, so they compare only between sites with like neighbours, and to about 0.03 electron. So small an imbalance says little about the gradient."]}, "run_times": {"this_property": ["r²SCAN+U single point with electric field gradients (10 atoms, 432 k-points, spin-polarised): 8 s on 16 vCPUs (AMD EPYC).", "r²SCAN+U single point (10 atoms, 432 k-points, spin-polarised): 9 s on 16 vCPUs (AMD EPYC).", "Together these used 4.5 vCPU-minutes."]}}